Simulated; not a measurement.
{"formula": "Cs2BeF4", "space_group": "Pnma", "property": "Seebeck coefficient against doping and temperature", "of": {"carriers": "holes"}, "method": {"name": "Boltzmann equation at a constant relaxation time, on r²SCAN's bands with spin–orbit coupling", "program": "The DFT code and BoltzTraP2 26.3.1", "known_error": "In our only tests with gaps over 1 eV in r²SCAN, on three oxides and TiCoSb, whose gaps reach 2.2 eV, it fell short of all 14 measured coefficients, typically by a third. Our checks add no k-points between the lines that a note describes, so a value can occasionally be off by several times what they show, above all where many bands cross near an edge, as in a supercell."}, "notes": ["Each mass is that of one parabolic band with as many holes and the same conductivity or Seebeck coefficient.", "While one sign of carrier conducts, the coefficient depends on how the relaxation time changes with energy, and not on its length. The second set of values has scattering in proportion to the density of states, which in doped crystals missed measurements by more, nearly always falling short, and sometimes had the wrong sign.", "Doping only moves the Fermi level in the static crystal's bands, which is crude at 10²¹ per cm³. Phonon drag and polarons are left out, and whether the crystal can be so doped or so heated isn't calculated.", "The remaining notes are on the crystal's structure and ground state.", "The gap of a halide in r²SCAN is typically 25 to 35% too narrow, by our tests."], "caution": "Some of these results are doubtful; see the notes after them.", "structure": {"cell": {"a": 8.155, "b": 6.129, "c": 10.698}, "sites": [["Cs", "4c", 0.0149, 0.25, 0.1878], ["Cs", "4c", 0.3369, 0.25, 0.905], ["Be", "4c", 0.256, 0.25, 0.5838], ["F", "4c", 0.1947, 0.25, 0.4454], ["F", "4c", 0.4458, 0.25, 0.5918], ["F", "8d", 0.1872, 0.0425, 0.6494]], "relaxed_in": "r²SCAN", "starting_structure": "a calculated one from the Materials Project"}, "values": {"net_doping_per_cm3": [1e+18, 1e+19, 1e+20, 1e+21], "seebeck_coefficient_microvolt_per_K": {"300 K": [777, 579, 381, 185], "600 K": [840, 641, 443, 244], "900 K": [880, 681, 483, 285]}, "seebeck_coefficient_with_scattering_by_density_of_states_microvolt_per_K": {"300 K": [728, 530, 332, 140], "600 K": [809, 611, 412, 214], "900 K": [859, 660, 462, 264]}, "seebeck_coefficient_by_axis_microvolt_per_K": {"a": {"300 K": [773, 575, 376, 176], "600 K": [822, 624, 425, 225], "900 K": [860, 661, 463, 263]}, "b": {"300 K": [786, 588, 390, 200], "600 K": [858, 660, 462, 264], "900 K": [895, 696, 498, 300]}, "c": {"300 K": [741, 542, 345, 159], "600 K": [891, 693, 495, 305], "900 K": [965, 766, 568, 373]}}, "conductivity_over_relaxation_time_1e18_per_ohm_m_s": {"300 K": [0.0019, 0.019, 0.19, 1.7], "600 K": [0.00085, 0.0085, 0.084, 0.78], "900 K": [0.0005, 0.005, 0.05, 0.48]}, "conductivity_over_relaxation_time_by_axis_1e18_per_ohm_m_s": {"a": {"300 K": [0.0035, 0.035, 0.34, 3.0], "600 K": [0.0014, 0.014, 0.14, 1.3], "900 K": [0.00076, 0.0076, 0.075, 0.71]}, "b": {"300 K": [0.0022, 0.022, 0.21, 1.9], "600 K": [0.0011, 0.011, 0.11, 1.0], "900 K": [0.00069, 0.0069, 0.069, 0.66]}, "c": {"300 K": [0.00016, 0.0016, 0.015, 0.12], "600 K": [7.4e-05, 0.00074, 0.0073, 0.069], "900 K": [6.1e-05, 0.00061, 0.0061, 0.06]}}, "fermi_level_below_the_valence_band_top_eV": {"300 K": [-0.19, -0.13, -0.07, 0.0], "600 K": [-0.44, -0.32, -0.2, -0.07], "900 K": [-0.7, -0.52, -0.34, -0.16]}, "conductivity_mass_in_electron_masses": {"300 K": [15, 15, 15, 17], "600 K": [33, 33, 33, 36], "900 K": [56, 56, 56, 59]}, "seebeck_mass_in_electron_masses": {"300 K": [9.0, 9.0, 8.9, 8.4], "600 K": [7.3, 7.3, 7.3, 7.0], "900 K": [6.6, 6.6, 6.6, 6.5]}, "highest_power_factor_over_relaxation_time_1e10_W_per_m_K2_s": {"300 K": 5.7, "600 K": 4.7, "900 K": 3.9}, "doping_at_that_power_factor_per_cm3": {"300 K": 9e+20, "600 K": 1e+21, "900 K": 1e+21}, "seebeck_coefficient_at_that_power_factor_microvolt_per_K": {"300 K": 194, "600 K": 244, "900 K": 285}, "gap_of_these_bands_eV": 7.86}, "ground_state": {"method": "r²SCAN", "program": "dft", "energy_above_hull_meV_per_atom": 0, "magnetic_order": "none"}, "notes_on_the_results": {"notes": ["The holes are so heavy that they may hop rather than move in bands, which the calculation assumes.", "The bands have a gap of 7.86 eV, against a gap of 7.86 eV without spin–orbit coupling.", "Within 0.3 eV of their top, the valence bands have maxima at a point near k = (0, 0.3, 0) (2 valleys), at a point near k = (0, 0.27, 0.5) (2 valleys, 0.02 eV lower), at the zone-boundary point k = (0, 0.5, 0) (one valley, 0.06 eV lower), at the zone-boundary point k = (0, 0.5, 0.5) (one valley, 0.06 eV lower) and further off at other points. Here k is in the reciprocal axes of the conventional cell. Valleys with a barrier of under 15 meV between them count as one. Where two bands cross, the interpolation can make the crossing look like a valley.", "The sums count the calculated bands' states within 1.2 eV of the band edges, with BoltzTraP2's limit on the Fermi function's argument (fd._FD_XMAX) set to 60. For the second set, our script finds the mean squared velocity at each energy in bins of 0.005 meV, on up to eight randomly shifted k-meshes.", "BoltzTraP2 interpolated the bands from 191 k-points that symmetry leaves distinct, and misses further points near the edges by about 1 meV. The crystal's lattice planes lie up to 10.7 Å apart, so each k-point near a band edge was put on a line of 12 across the zone, at right angles to those planes. As a check, the sums were repeated with lines of half as many, and with a Fourier series that is smoother from one line to the next, each time with other random shifts. That changes the given tables of Seebeck coefficients and conductivities by 5% or less, with a coefficient's size taken as at least 86 μV/K and at most 500.", "The values without an axis are for grains of all orientations side by side. It can conduct under 5% as well along c as it does at best, so the coefficient there is of little use.", "The highest power factor is sought among the dopings of 10¹⁷ to 10²¹ per cm³ that give the coefficient the carriers' own sign, and leave the Fermi level within 0.5 eV of the gap. At 600 and 900 K it is still rising at one of those limits.", "The remaining notes are on the crystal's structure and ground state.", "Learned potentials relaxed some other structures of this formula and put them higher, and DFT didn't calculate them, so one may still be lower."]}, "run_times": {"this_property": ["r²SCAN+SOC single point with band energies, 3 runs (28 atoms, 24 k-points): from 48 s (bands at 20 k-points) to 2.3 min (bands at 63 k-points) on 16 vCPUs (Intel Xeon), summing to 4.1 min.", "r²SCAN+SOC single point with band energies (28 atoms, 24 k-points, bands at 123 k-points): 2.4 min on 16 vCPUs (Intel Xeon).", "BoltzTraP2, band interpolation and Boltzmann transport, 3 runs (28 atoms, 37 bands): from 36 s to 49 s (both of those: 191 irreducible k-points) on 4 vCPUs (AMD EPYC), summing to 2.2 min.", "BoltzTraP2, band interpolation and search for valleys (28 atoms, 37 bands, 74 irreducible k-points): 3 s on 4 vCPUs (Intel Xeon).", "Together these used 1.9 vCPU-hours."]}}